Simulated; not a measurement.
{"formula": "TiCoNiIr", "space_group": "Pmmm", "property": "surface energy and work function", "of": {"face": "(0 0 1)", "terminations": ["CoNi, with TiIr at 1.85 Å beneath it as cut", "TiIr, with CoNi at 1.85 Å beneath it as cut"]}, "method": {"name": "r²SCAN on a slab", "program": "dft", "known_error": "In our r²SCAN tests on four faces of Fe and Ni, work functions were 0.25 to 1.0 eV too low, and Fe's mean surface energy matched measurement; other magnets' are untested."}, "notes": ["The slab was started in the crystal's magnetic order, and no other was tried at the face.", "The surface stress is rough: in our test on one face of a metal, it went from 0.8 to 1.9 N/m with the mesh and the thickness.", "The moments are sizes, for each element's outermost atoms, however deep those lie. Each is within a sphere whose radius is about 0.4 of its atom's shortest bond, so a change in that bond at the face changes the value by that alone.", "The cut breaks 14.6 Co–Ir (2.60 Å), 14.6 Ni–Ir (2.63 Å), 14.6 Ti–Co (2.63 Å) and 14.6 Ti–Ni (2.60 Å) bonds per nm², for the two new faces together.", "The slab's two sides differ, so its energy and stress are their means, and any pair of numbers is in the order of the terminations.", "The slab is bare and stoichiometric. A learned potential (PET-OMat) chose its cut and starting positions, from which r²SCAN relaxed it, with its middle held. A reconstruction may have been missed, and no other thickness was tried.", "The values leave out spin–orbit coupling.", "The remaining notes are on the crystal's structure and ground state.", "r²SCAN puts the magnetic metals Cr, Fe and Co too low in energy beside many of their compounds, so one that has been made can seem unstable, most of all where that element is among its competing phases.", "r²SCAN can give a metal moments that are too large, or that the real one lacks, and can choose the wrong order."], "values": {"mean_surface_energy_J_per_m2": 2.72, "work_function_eV": [4.22, 5.05], "mean_tensile_surface_stress_averaged_over_directions_N_per_m": 3.1, "outer_atoms_move_out_from_slab_middle_A": [{"Co": 0.01, "Ni": -0.06}, {"Ti": -0.04, "Ir": -0.05}], "moment_within_spheres_of_topmost_atoms_μB": [{"Co": 1.98, "Ti": 0.37}, {"Co": 1.61, "Ti": 0.34}], "their_moment_within_spheres_in_the_crystal_μB": [{"Co": 1.61, "Ti": 0.31}, {"Co": 1.61, "Ti": 0.31}]}, "structure": {"cell": {"a": 3.734, "b": 3.658, "c": 3.693}, "sites": [["Ti", "1a", 0, 0, 0], ["Co", "1d", 0.5, 0, 0.5], ["Ni", "1g", 0, 0.5, 0.5], ["Ir", "1f", 0.5, 0.5, 0]], "relaxed_in": "r²SCAN", "starting_structure": "a calculated one from the Alexandria database", "slab": {"atoms": 12, "thickness_A": 11.1, "surface_cell": {"a": 3.73, "b": 3.66, "gamma": 90.0}}}, "ground_state": {"method": "r²SCAN", "program": "dft", "energy_above_hull_meV_per_atom": 27, "magnetic_order": "ferromagnetic"}, "run_times": {"this_property": ["The learned potential PET-OMat, first guess at the structure, which DFT may not use (4 atoms): 8 s on 4 vCPUs (AMD EPYC).", "The learned potential PET-OMat, screening and relaxations of candidate slabs, 3 runs (at most 96 atoms): from 16 s (1 face) to 64 s (12 faces) on 16 vCPUs, summing to 1.7 min.", "r²SCAN relaxation in a fixed cell, 3 runs (spin-polarised, cell with vacuum, 5 steps): from 40 s (20 atoms, 49 k-points) to 52 s (12 atoms, 100 k-points) on 16 vCPUs, summing to 2.2 min.", "r²SCAN single point, 6 runs (spin-polarised): from 17 s (4 atoms, 4,050 k-points) to 1.7 min (12 atoms, 225 k-points, cell with vacuum) on 16 vCPUs, summing to 5.6 min.", "Together these used 2.6 vCPU-hours.", "These runs were for 3 cuts of its faces together."]}}